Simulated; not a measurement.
{"material": "amorphous Sc₀.₈Si₀.₂O₁.₆ on GaN", "family": "amorphous insulators on GaN and silicon carbide", "design": {"channel": "GaN", "host": "Sc", "guest": "Si", "share": 0.2, "nitrogen": 0}, "what": "one periodic stack of amorphous Sc₀.₈Si₀.₂O₁.₆ and GaN(0001), with two interfaces", "formula": "Ga120Sc36H18N120O81Si9", "method": "Quenched from the melt with the learned potential PET-MAD, and partly relaxed in r²SCAN with the channel's inner planes held. The barriers use this stack's line-up, HSE06 edges for the channel, and dielectric-dependent PBE0 edges for the vibrating glass. The channel is two mirrored halves, whose backs are capped with hydrogen and face each other across a gap.", "check_against_measurements": {"summary": "Barriers for holes were compared with 18 photoemission values from three groups, mostly of simple oxides on GaN. A change of insulator within one group's values was 0.63 eV off, against 1.03 eV for predicting no change, but among the metal oxides alone it was hardly better than predicting no change. Barriers for electrons failed the same check (1.6 eV off, no better than no change), and oxynitrides, the interface's own dipole and the other properties are unchecked.", "properties": {"barrier for holes": {"bar": "missed, with an error in a change of 0.63 eV, where 0.5 was allowed and predicting no change gives 1.03", "least_change_taken_as_resolved": "0.65 eV"}}, "failed": {"barrier for electrons": "an error in a change of 1.63 eV, against a bar of 0.50 and 1.60 for predicting no change"}}, "known_limit": "Against 12 measured cases on GaN and SiC, ten of this method's conduction edges were within about 0.8 eV, as often high as low. MgO's was about 3 eV too low, and that of an oxide of Al and Ti 1.5 eV too high. So a change in the barrier for electrons between insulators was no better than predicting none.", "caveats": ["By our own rule, a cell is partly crystallised if its cations' strongest Bragg peak is over half a perfect crystal's. Glassy ones have 0.15 to 0.4 of it, and some lie between.", "The hybrid's gaps of these glasses can miss those of real films by about 2 eV either way. Silica's is 9.9 eV against a measured 8.9 (Afanas'ev and Stesmans, 2000), and MgO's barriers on GaN are 2.3 eV for holes and 0.1 for electrons, against a measured 1.2 and 2.8 (Supardan and colleagues, 2019)."], "quench_ps": 13.8, "partly_crystallised": false, "strongest_bragg_peak_of_the_cations": 0.252, "barriers_ev": {"electrons": 2.024, "holes": 1.308}, "r2scan_gap_at_one_k_point_ev": 2.321, "largest_force_left_ev_angstrom": 0.044, "structure_from_learned_potential": {"lattice_angstrom": [[9.567, 5.524, 0.0], [-9.567, 5.524, 0.0], [0.0, 0.0, 47.097]], "sites_fractional": [["Ga", 0.0017, 0.5021, 0.5949], ["Ga", 0.1671, 0.8395, 0.5961], ["Ga", 1.0, 0.0004, 0.5959], ["Ga", 0.1609, 0.3327, 0.5981], ["Ga", 0.3357, 0.667, 0.5958], ["Ga", 0.3369, 0.1714, 0.5959], ["Ga", 0.4995, 0.5004, 0.5956], ["Ga", 0.6667, 0.8306, 0.5955], ["Ga", 0.4979, 0.9989, 0.5952], ["Ga", 0.668, 0.3326, 0.5951], ["Ga", 0.8334, 0.6648, 0.597], ["Ga", 0.8297, 0.1672, 0.5932], ["N", 0.1715, 0.6727, 0.5831], ["N", 0.3341, 0.0037, 0.5817], ["N", 0.167, 0.1695, 0.583], ["N", 0.3291, 0.4976, 0.5831], ["N", 0.5003, 0.8324, 0.5821], ["N", 0.5025, 0.3366, 0.5823], ["N", 0.6674, 0.6644, 0.5818], ["N", 0.8325, 0.998, 0.5822], ["N", 0.6621, 0.1649, 0.5809], ["N", 0.8339, 0.4999, 0.5817], ["N", 0.9985, 0.8334, 0.5827], ["N", 0.9991, 0.3341, 0.5814], ["Ga", 0.1676, 0.6679, 0.5409], ["Ga", 0.3334, 0.0006, 0.5406], ["Ga", 0.1667, 0.1675, 0.5412], ["Ga", 0.3323, 0.4992, 0.5411], ["Ga", 0.5001, 0.8332, 0.5406], ["Ga", 0.5003, 0.3338, 0.5407], ["Ga", 0.6671, 0.6662, 0.5407], ["Ga", 0.8333, 0.9991, 0.5406], ["Ga", 0.6657, 0.1665, 0.54], ["Ga", 0.8331, 0.5001, 0.5406], ["Ga", 0.9995, 0.833, 0.541], ["Ga", 0.0007, 0.3338, 0.5404], ["N", 0.0, 0.5, 0.527], ["N", 0.1667, 0.8333, 0.527], ["N", 0.0, 0.0, 0.527], ["N", 0.1667, 0.3333, 0.527], ["N", 0.3333, 0.6667, 0.527], ["N", 0.3333, 0.1667, 0.527], ["N", 0.5, 0.5, 0.527], ["N", 0.6667, 0.8333, 0.527], ["N", 0.5, 0.0, 0.527], ["N", 0.6667, 0.3333, 0.527], ["N", 0.8333, 0.6667, 0.527], ["N", 0.8333, 0.1667, 0.527], ["Ga", 0.0, 0.5, 0.4854], ["Ga", 0.1667, 0.8333, 0.4854], ["Ga", 0.0, 0.0, 0.4854], ["Ga", 0.1667, 0.3333, 0.4854], ["Ga", 0.3333, 0.6667, 0.4854], ["Ga", 0.3333, 0.1667, 0.4854], ["Ga", 0.5, 0.5, 0.4854], ["Ga", 0.6667, 0.8333, 0.4854], ["Ga", 0.5, 0.0, 0.4854], ["Ga", 0.6667, 0.3333, 0.4854], ["Ga", 0.8333, 0.6667, 0.4854], ["Ga", 0.8333, 0.1667, 0.4854], ["N", 0.1667, 0.6667, 0.4719], ["N", 0.3333, 1.0, 0.4719], ["N", 0.1667, 0.1667, 0.4719], ["N", 0.3333, 0.5, 0.4719], ["N", 0.5, 0.8333, 0.4719], ["N", 0.5, 0.3333, 0.4719], ["N", 0.6667, 0.6667, 0.4719], ["N", 0.8333, 1.0, 0.4719], ["N", 0.6667, 0.1667, 0.4719], ["N", 0.8333, 0.5, 0.4719], ["N", 0.0, 0.8333, 0.4719], ["N", 1.0, 0.3333, 0.4719], ["Ga", 0.1667, 0.6667, 0.4303], ["Ga", 0.3333, 1.0, 0.4303], ["Ga", 0.1667, 0.1667, 0.4303], ["Ga", 0.3333, 0.5, 0.4303], ["Ga", 0.5, 0.8333, 0.4303], ["Ga", 0.5, 0.3333, 0.4303], ["Ga", 0.6667, 0.6667, 0.4303], ["Ga", 0.8333, 1.0, 0.4303], ["Ga", 0.6667, 0.1667, 0.4303], ["Ga", 0.8333, 0.5, 0.4303], ["Ga", 0.0, 0.8333, 0.4303], ["Ga", 1.0, 0.3333, 0.4303], ["N", 0.0, 0.5, 0.4167], ["N", 0.1667, 0.8333, 0.4167], ["N", 0.0, 0.0, 0.4167], ["N", 0.1667, 0.3333, 0.4167], ["N", 0.3333, 0.6667, 0.4167], ["N", 0.3333, 0.1667, 0.4167], ["N", 0.5, 0.5, 0.4167], ["N", 0.6667, 0.8333, 0.4167], ["N", 0.5, 0.0, 0.4167], ["N", 0.6667, 0.3333, 0.4167], ["N", 0.8333, 0.6667, 0.4167], ["N", 0.8333, 0.1667, 0.4167], ["Ga", 0.0, 0.5, 0.3752], ["Ga", 0.1667, 0.8333, 0.3752], ["Ga", 0.0, 0.0, 0.3752], ["Ga", 0.1667, 0.3333, 0.3752], ["Ga", 0.3333, 0.6667, 0.3752], ["Ga", 0.3333, 0.1667, 0.3752], ["Ga", 0.5, 0.5, 0.3752], ["Ga", 0.6667, 0.8333, 0.3752], ["Ga", 0.5, 0.0, 0.3752], ["Ga", 0.6667, 0.3333, 0.3752], ["Ga", 0.8333, 0.6667, 0.3752], ["Ga", 0.8333, 0.1667, 0.3752], ["N", 0.1667, 0.6667, 0.3616], ["N", 0.3333, 1.0, 0.3616], ["N", 0.1667, 0.1667, 0.3616], ["N", 0.3333, 0.5, 0.3616], ["N", 0.5, 0.8333, 0.3616], ["N", 0.5, 0.3333, 0.3616], ["N", 0.6667, 0.6667, 0.3616], ["N", 0.8333, 1.0, 0.3616], ["N", 0.6667, 0.1667, 0.3616], ["N", 0.8333, 0.5, 0.3616], ["N", 0.0, 0.8333, 0.3616], ["N", 1.0, 0.3333, 0.3616], ["H", 0.3333, 1.0, 0.3399], ["H", 0.1667, 0.1667, 0.3399], ["H", 0.3333, 0.5, 0.3399], ["H", 0.5, 0.8333, 0.3399], ["H", 0.6667, 0.6667, 0.3399], ["H", 0.6667, 0.1667, 0.3399], ["H", 0.8333, 0.5, 0.3399], ["H", 0.0, 0.8333, 0.3399], ["H", 1.0, 0.3333, 0.3399], ["Ga", 0.0033, 0.5038, 0.0], ["Ga", 0.1769, 0.8366, 0.0017], ["Ga", 0.001, 0.9955, 0.0017], ["Ga", 0.1705, 0.3329, 1.0], ["Ga", 0.336, 0.663, 0.0012], ["Ga", 0.3373, 0.1597, 0.9995], ["Ga", 0.5, 0.494, 0.0002], ["Ga", 0.6687, 0.8307, 0.9998], ["Ga", 0.5045, 0.9975, 0.0005], ["Ga", 0.6702, 0.3305, 0.9997], ["Ga", 0.8362, 0.6651, 0.0009], ["Ga", 0.8371, 0.166, 0.0001], ["N", 0.1709, 0.6668, 0.0146], ["N", 0.3414, 0.0008, 0.0154], ["N", 0.1703, 0.1631, 0.0127], ["N", 0.3352, 0.4965, 0.0145], ["N", 0.5037, 0.8309, 0.0134], ["N", 0.5023, 0.3277, 0.0134], ["N", 0.6673, 0.6628, 0.0135], ["N", 0.8352, 0.9985, 0.0141], ["N", 0.6708, 0.1653, 0.0135], ["N", 0.8333, 0.4982, 0.0138], ["N", 0.0047, 0.8308, 0.0137], ["N", 0.003, 0.3352, 0.0131], ["Ga", 0.1671, 0.6665, 0.0554], ["Ga", 0.3347, 0.0007, 0.0559], ["Ga", 0.1679, 0.1666, 0.0548], ["Ga", 0.3336, 0.4995, 0.0554], ["Ga", 0.5005, 0.8332, 0.055], ["Ga", 0.5004, 0.3324, 0.0548], ["Ga", 0.6664, 0.6661, 0.0549], ["Ga", 0.8331, 0.9999, 0.0553], ["Ga", 0.6672, 0.1667, 0.055], ["Ga", 0.8331, 0.4996, 0.0552], ["Ga", 0.0007, 0.8328, 0.0554], ["Ga", 0.0005, 0.3339, 0.0547], ["N", 0.0, 0.5, 0.0687], ["N", 0.1667, 0.8333, 0.0687], ["N", 0.0, 0.0, 0.0687], ["N", 0.1667, 0.3333, 0.0687], ["N", 0.3333, 0.6667, 0.0687], ["N", 0.3333, 0.1667, 0.0687], ["N", 0.5, 0.5, 0.0687], ["N", 0.6667, 0.8333, 0.0687], ["N", 0.5, 0.0, 0.0687], ["N", 0.6667, 0.3333, 0.0687], ["N", 0.8333, 0.6667, 0.0687], ["N", 0.8333, 0.1667, 0.0687], ["Ga", 0.0, 0.5, 0.1103], ["Ga", 0.1667, 0.8333, 0.1103], ["Ga", 0.0, 0.0, 0.1103], ["Ga", 0.1667, 0.3333, 0.1103], ["Ga", 0.3333, 0.6667, 0.1103], ["Ga", 0.3333, 0.1667, 0.1103], ["Ga", 0.5, 0.5, 0.1103], ["Ga", 0.6667, 0.8333, 0.1103], ["Ga", 0.5, 0.0, 0.1103], ["Ga", 0.6667, 0.3333, 0.1103], ["Ga", 0.8333, 0.6667, 0.1103], ["Ga", 0.8333, 0.1667, 0.1103], ["N", 0.1667, 0.6667, 0.1239], ["N", 0.3333, 1.0, 0.1239], ["N", 0.1667, 0.1667, 0.1239], ["N", 0.3333, 0.5, 0.1239], ["N", 0.5, 0.8333, 0.1239], ["N", 0.5, 0.3333, 0.1239], ["N", 0.6667, 0.6667, 0.1239], ["N", 0.8333, 1.0, 0.1239], ["N", 0.6667, 0.1667, 0.1239], ["N", 0.8333, 0.5, 0.1239], ["N", 0.0, 0.8333, 0.1239], ["N", 1.0, 0.3333, 0.1239], ["Ga", 0.1667, 0.6667, 0.1654], ["Ga", 0.3333, 1.0, 0.1654], ["Ga", 0.1667, 0.1667, 0.1654], ["Ga", 0.3333, 0.5, 0.1654], ["Ga", 0.5, 0.8333, 0.1654], ["Ga", 0.5, 0.3333, 0.1654], ["Ga", 0.6667, 0.6667, 0.1654], ["Ga", 0.8333, 1.0, 0.1654], ["Ga", 0.6667, 0.1667, 0.1654], ["Ga", 0.8333, 0.5, 0.1654], ["Ga", 0.0, 0.8333, 0.1654], ["Ga", 1.0, 0.3333, 0.1654], ["N", 0.0, 0.5, 0.179], ["N", 0.1667, 0.8333, 0.179], ["N", 0.0, 0.0, 0.179], ["N", 0.1667, 0.3333, 0.179], ["N", 0.3333, 0.6667, 0.179], ["N", 0.3333, 0.1667, 0.179], ["N", 0.5, 0.5, 0.179], ["N", 0.6667, 0.8333, 0.179], ["N", 0.5, 0.0, 0.179], ["N", 0.6667, 0.3333, 0.179], ["N", 0.8333, 0.6667, 0.179], ["N", 0.8333, 0.1667, 0.179], ["Ga", 0.0, 0.5, 0.2206], ["Ga", 0.1667, 0.8333, 0.2206], ["Ga", 0.0, 0.0, 0.2206], ["Ga", 0.1667, 0.3333, 0.2206], ["Ga", 0.3333, 0.6667, 0.2206], ["Ga", 0.3333, 0.1667, 0.2206], ["Ga", 0.5, 0.5, 0.2206], ["Ga", 0.6667, 0.8333, 0.2206], ["Ga", 0.5, 0.0, 0.2206], ["Ga", 0.6667, 0.3333, 0.2206], ["Ga", 0.8333, 0.6667, 0.2206], ["Ga", 0.8333, 0.1667, 0.2206], ["N", 0.1667, 0.6667, 0.2342], ["N", 0.3333, 1.0, 0.2342], ["N", 0.1667, 0.1667, 0.2342], ["N", 0.3333, 0.5, 0.2342], ["N", 0.5, 0.8333, 0.2342], ["N", 0.5, 0.3333, 0.2342], ["N", 0.6667, 0.6667, 0.2342], ["N", 0.8333, 1.0, 0.2342], ["N", 0.6667, 0.1667, 0.2342], ["N", 0.8333, 0.5, 0.2342], ["N", 0.0, 0.8333, 0.2342], ["N", 1.0, 0.3333, 0.2342], ["H", 0.3333, 1.0, 0.2558], ["H", 0.1667, 0.1667, 0.2558], ["H", 0.3333, 0.5, 0.2558], ["H", 0.5, 0.8333, 0.2558], ["H", 0.6667, 0.6667, 0.2558], ["H", 0.6667, 0.1667, 0.2558], ["H", 0.8333, 0.5, 0.2558], ["H", 0.0, 0.8333, 0.2558], ["H", 1.0, 0.3333, 0.2558], ["O", 0.0399, 0.1763, 0.8514], ["O", 0.7378, 0.0697, 0.6877], ["Sc", 0.9019, 0.2118, 0.8748], ["O", 0.491, 0.9831, 0.6344], ["Sc", 0.1334, 0.7005, 0.7801], ["O", 0.0028, 0.5555, 0.963], ["O", 0.915, 0.7832, 0.6938], ["Sc", 0.959, 0.1495, 0.6536], ["O", 0.3947, 0.3761, 0.8583], ["O", 0.1515, 0.7262, 0.7372], ["Si", 0.0919, 0.1695, 0.8192], ["O", 0.3509, 0.2683, 0.6937], ["O", 0.6938, 0.8268, 0.9609], ["Sc", 0.206, 0.2199, 0.8833], ["Si", 0.8376, 0.7404, 0.7873], ["Sc", 0.0694, 0.3692, 0.7796], ["O", 0.0636, 0.3088, 0.7415], ["O", 0.3293, 0.1637, 0.7519], ["O", 0.7912, 0.5437, 0.8467], ["Sc", 0.6058, 0.7887, 0.8347], ["O", 0.0108, 0.0176, 0.6359], ["Sc", 0.8285, 0.5124, 0.9364], ["O", 0.6857, 0.7022, 0.8675], ["O", 0.05, 0.2354, 0.9036], ["O", 0.5331, 0.838, 0.8687], ["O", 0.2446, 0.5005, 0.6984], ["O", 0.4856, 0.5094, 0.6355], ["Sc", 0.8987, 0.2193, 0.7124], ["O", 0.4945, 0.122, 0.9182], ["O", 0.7903, 0.7654, 0.8205], ["O", 0.973, 0.9726, 0.9618], ["O", 0.8095, 0.1542, 0.6317], ["O", 0.4676, 0.4535, 0.9625], ["O", 0.3472, 0.1907, 0.6351], ["Sc", 0.5869, 0.9539, 0.7199], ["O", 0.5409, 0.0841, 0.8473], ["O", 0.0113, 0.5195, 0.6333], ["O", 0.3904, 0.4324, 0.7508], ["O", 0.7558, 0.5747, 0.7821], ["O", 0.4267, 0.8567, 0.6921], ["Sc", 0.1143, 0.4785, 0.6639], ["O", 0.256, 0.9038, 0.8621], ["Sc", 0.2244, 0.3278, 0.7137], ["Sc", 0.0066, 0.1607, 0.9416], ["O", 0.6703, 0.3218, 0.6349], ["O", 0.1627, 0.3182, 0.961], ["O", 0.3573, 0.1309, 0.9601], ["Sc", 0.4206, 0.0667, 0.7762], ["O", 0.1713, 0.5246, 0.9158], ["Sc", 0.1182, 0.8625, 0.8925], ["O", 0.2326, 0.8668, 0.964], ["Sc", 0.1871, 0.0394, 0.655], ["O", 0.0093, 0.4365, 0.8686], ["Sc", 0.9287, 0.4836, 0.833], ["Sc", 0.4014, 0.1242, 0.7117], ["O", 0.2029, 0.3331, 0.8087], ["Sc", 0.3227, 0.8353, 0.6571], ["Si", 0.3764, 0.0008, 0.9438], ["Sc", 0.6501, 0.8268, 0.9023], ["O", 0.7798, 0.8254, 0.7693], ["O", 0.487, 0.3314, 0.7921], ["Sc", 0.4039, 0.4145, 0.8188], ["O", 0.9195, 0.4262, 0.7888], ["Sc", 0.533, 0.5041, 0.8887], ["O", 0.2831, 0.8939, 0.7942], ["Sc", 0.4213, 0.6173, 0.7687], ["O", 0.1885, 0.88, 0.6347], ["Sc", 0.8345, 0.4766, 0.6558], ["Sc", 0.0818, 0.7817, 0.7033], ["Sc", 0.7499, 0.6936, 0.6702], ["Si", 0.0235, 0.4874, 0.9012], ["Sc", 0.4927, 0.3137, 0.9376], ["O", 0.6902, 0.4956, 0.6789], ["O", 0.8389, 0.6891, 0.9604], ["O", 0.5129, 0.0041, 0.9608], ["Si", 0.6609, 0.1219, 0.8244], ["O", 0.7655, 0.084, 0.7441], ["O", 0.9722, 0.141, 0.7956], ["O", 0.6713, 0.9793, 0.8145], ["O", 0.0159, 0.6328, 0.9084], ["Si", 0.4487, 0.3268, 0.758], ["O", 0.8094, 0.2396, 0.8381], ["Sc", 0.4433, 0.9641, 0.8789], ["O", 0.4819, 0.6234, 0.8106], ["O", 0.6229, 0.1771, 0.7952], ["Si", 0.8179, 0.7, 0.8502], ["O", 0.1641, 0.0496, 0.9017], ["O", 0.3617, 0.3505, 0.9124], ["O", 0.4751, 0.0298, 0.7396], ["O", 0.0445, 0.1899, 0.6922], ["O", 0.8342, 0.6472, 0.6356], ["O", 0.8417, 0.1617, 0.9607], ["O", 0.1208, 0.3273, 0.637], ["O", 0.4756, 0.7651, 0.7415], ["Si", 0.5023, 0.6587, 0.6483], ["O", 0.3597, 0.6682, 0.6383], ["Sc", 0.1428, 0.8797, 0.8259], ["O", 0.1647, 0.0756, 0.821], ["Sc", 0.3317, 0.4926, 0.9374], ["O", 0.3045, 0.8773, 0.9171], ["O", 0.1579, 0.6764, 0.6805], ["O", 0.552, 0.6686, 0.6805], ["O", 0.8344, 0.8419, 0.9155], ["O", 0.6441, 0.7879, 0.6338], ["Sc", 0.6989, 0.1671, 0.9335], ["Sc", 0.6499, 0.131, 0.657], ["Sc", 0.507, 0.3399, 0.6634], ["O", 0.9759, 0.8098, 0.8597], ["O", 0.2376, 0.9673, 0.6901], ["O", 0.2267, 0.5721, 0.7742], ["O", 0.8733, 0.3628, 0.9153], ["O", 0.735, 0.0612, 0.9023], ["O", 0.6815, 0.3354, 0.9597], ["O", 0.5891, 0.3404, 0.7437], ["Sc", 0.1868, 0.6845, 0.9423], ["O", 0.0039, 0.7999, 0.7878], ["O", 0.3218, 0.6424, 0.9625], ["Si", 0.8335, 0.8288, 0.9492], ["O", 0.6537, 0.4617, 0.9131], ["Sc", 0.714, 0.3839, 0.7777], ["Sc", 0.2928, 0.6874, 0.7155], ["Sc", 0.7943, 0.0045, 0.7779], ["O", 0.0833, 0.6635, 0.8228], ["O", 0.4985, 0.6356, 0.912], ["O", 0.5441, 0.1918, 0.6824], ["O", 0.9199, 0.3686, 0.6818]]}, "structure_after_r2scan": {"lattice_angstrom": [[9.567, 5.524, 0.0], [-9.567, 5.524, 0.0], [0.0, 0.0, 47.097]], "sites_fractional": [["Ga", 0.999, 0.5019, 0.595], ["Ga", 0.1652, 0.8396, 0.5959], ["Ga", 0.9981, 0.0007, 0.5958], ["Ga", 0.1584, 0.3326, 0.5982], ["Ga", 0.3332, 0.667, 0.5955], ["Ga", 0.3347, 0.1713, 0.5957], ["Ga", 0.4972, 0.5006, 0.5954], ["Ga", 0.6643, 0.8304, 0.5953], ["Ga", 0.4957, 0.9985, 0.5952], ["Ga", 0.6658, 0.3325, 0.5952], ["Ga", 0.8307, 0.6646, 0.5967], ["Ga", 0.8271, 0.1668, 0.5935], ["N", 0.1692, 0.6723, 0.583], ["N", 0.3324, 0.0039, 0.5816], ["N", 0.1651, 0.1698, 0.5829], ["N", 0.327, 0.4976, 0.583], ["N", 0.4983, 0.8324, 0.5819], ["N", 0.5007, 0.3369, 0.5822], ["N", 0.665, 0.6645, 0.5817], ["N", 0.8305, 0.9981, 0.5823], ["N", 0.6601, 0.1648, 0.5811], ["N", 0.8316, 0.4997, 0.5817], ["N", 0.9965, 0.8334, 0.5826], ["N", 0.9966, 0.3338, 0.5815], ["Ga", 0.1674, 0.6679, 0.541], ["Ga", 0.3334, 0.0008, 0.5406], ["Ga", 0.1666, 0.1677, 0.5413], ["Ga", 0.3319, 0.4991, 0.5411], ["Ga", 0.5, 0.8333, 0.5406], ["Ga", 0.5003, 0.3339, 0.5407], ["Ga", 0.6669, 0.6662, 0.5407], ["Ga", 0.8331, 0.9993, 0.5407], ["Ga", 0.6655, 0.1665, 0.5402], ["Ga", 0.833, 0.5001, 0.5407], ["Ga", 0.9992, 0.8331, 0.541], ["Ga", 0.0004, 0.3337, 0.5406], ["N", 0.0, 0.5, 0.527], ["N", 0.1667, 0.8333, 0.527], ["N", 0.0, 0.0, 0.527], ["N", 0.1667, 0.3333, 0.527], ["N", 0.3333, 0.6667, 0.527], ["N", 0.3333, 0.1667, 0.527], ["N", 0.5, 0.5, 0.527], ["N", 0.6667, 0.8333, 0.527], ["N", 0.5, 0.0, 0.527], ["N", 0.6667, 0.3333, 0.527], ["N", 0.8333, 0.6667, 0.527], ["N", 0.8333, 0.1667, 0.527], ["Ga", 0.0, 0.5, 0.4854], ["Ga", 0.1667, 0.8333, 0.4854], ["Ga", 0.0, 0.0, 0.4854], ["Ga", 0.1667, 0.3333, 0.4854], ["Ga", 0.3333, 0.6667, 0.4854], ["Ga", 0.3333, 0.1667, 0.4854], ["Ga", 0.5, 0.5, 0.4854], ["Ga", 0.6667, 0.8333, 0.4854], ["Ga", 0.5, 0.0, 0.4854], ["Ga", 0.6667, 0.3333, 0.4854], ["Ga", 0.8333, 0.6667, 0.4854], ["Ga", 0.8333, 0.1667, 0.4854], ["N", 0.1667, 0.6667, 0.4719], ["N", 0.3333, 1.0, 0.4719], ["N", 0.1667, 0.1667, 0.4719], ["N", 0.3333, 0.5, 0.4719], ["N", 0.5, 0.8333, 0.4719], ["N", 0.5, 0.3333, 0.4719], ["N", 0.6667, 0.6667, 0.4719], ["N", 0.8333, 1.0, 0.4719], ["N", 0.6667, 0.1667, 0.4719], ["N", 0.8333, 0.5, 0.4719], ["N", 0.0, 0.8333, 0.4719], ["N", 1.0, 0.3333, 0.4719], ["Ga", 0.1667, 0.6667, 0.4303], ["Ga", 0.3333, 1.0, 0.4303], ["Ga", 0.1667, 0.1667, 0.4303], ["Ga", 0.3333, 0.5, 0.4303], ["Ga", 0.5, 0.8333, 0.4303], ["Ga", 0.5, 0.3333, 0.4303], ["Ga", 0.6667, 0.6667, 0.4303], ["Ga", 0.8333, 1.0, 0.4303], ["Ga", 0.6667, 0.1667, 0.4303], ["Ga", 0.8333, 0.5, 0.4303], ["Ga", 0.0, 0.8333, 0.4303], ["Ga", 1.0, 0.3333, 0.4303], ["N", 0.0, 0.5, 0.4167], ["N", 0.1667, 0.8333, 0.4167], ["N", 0.0, 0.0, 0.4167], ["N", 0.1667, 0.3333, 0.4167], ["N", 0.3333, 0.6667, 0.4167], ["N", 0.3333, 0.1667, 0.4167], ["N", 0.5, 0.5, 0.4167], ["N", 0.6667, 0.8333, 0.4167], ["N", 0.5, 0.0, 0.4167], ["N", 0.6667, 0.3333, 0.4167], ["N", 0.8333, 0.6667, 0.4167], ["N", 0.8333, 0.1667, 0.4167], ["Ga", 0.0, 0.5, 0.3752], ["Ga", 0.1667, 0.8333, 0.3752], ["Ga", 0.0, 0.0, 0.3752], ["Ga", 0.1667, 0.3333, 0.3752], ["Ga", 0.3333, 0.6667, 0.3752], ["Ga", 0.3333, 0.1667, 0.3752], ["Ga", 0.5, 0.5, 0.3752], ["Ga", 0.6667, 0.8333, 0.3752], ["Ga", 0.5, 0.0, 0.3752], ["Ga", 0.6667, 0.3333, 0.3752], ["Ga", 0.8333, 0.6667, 0.3752], ["Ga", 0.8333, 0.1667, 0.3752], ["N", 0.1667, 0.6667, 0.3616], ["N", 0.3333, 1.0, 0.3616], ["N", 0.1667, 0.1667, 0.3616], ["N", 0.3333, 0.5, 0.3616], ["N", 0.5, 0.8333, 0.3616], ["N", 0.5, 0.3333, 0.3616], ["N", 0.6667, 0.6667, 0.3616], ["N", 0.8333, 1.0, 0.3616], ["N", 0.6667, 0.1667, 0.3616], ["N", 0.8333, 0.5, 0.3616], ["N", 0.0, 0.8333, 0.3616], ["N", 1.0, 0.3333, 0.3616], ["H", 0.3333, 1.0, 0.3399], ["H", 0.1667, 0.1667, 0.3399], ["H", 0.3333, 0.5, 0.3399], ["H", 0.5, 0.8333, 0.3399], ["H", 0.6667, 0.6667, 0.3399], ["H", 0.6667, 0.1667, 0.3399], ["H", 0.8333, 0.5, 0.3399], ["H", 0.0, 0.8333, 0.3399], ["H", 1.0, 0.3333, 0.3399], ["Ga", 0.0021, 0.5058, 0.9997], ["Ga", 0.1761, 0.8385, 0.0018], ["Ga", 0.9998, 0.997, 0.0014], ["Ga", 0.1688, 0.3338, 0.9995], ["Ga", 0.3344, 0.6644, 0.0008], ["Ga", 0.336, 0.1611, 0.9994], ["Ga", 0.4985, 0.4956, 0.9999], ["Ga", 0.6675, 0.8322, 0.9998], ["Ga", 0.5033, 0.9991, 0.0002], ["Ga", 0.669, 0.3322, 0.9995], ["Ga", 0.8352, 0.6669, 0.0007], ["Ga", 0.8363, 0.1673, 0.9997], ["N", 0.1699, 0.6685, 0.0145], ["N", 0.341, 0.0028, 0.0154], ["N", 0.1691, 0.1644, 0.0125], ["N", 0.3338, 0.4978, 0.0142], ["N", 0.5026, 0.8324, 0.0132], ["N", 0.5011, 0.3293, 0.0132], ["N", 0.6665, 0.6643, 0.0134], ["N", 0.8344, 1.0, 0.014], ["N", 0.67, 0.1668, 0.0132], ["N", 0.8322, 0.4999, 0.0136], ["N", 0.0039, 0.8325, 0.0136], ["N", 0.0021, 0.3368, 0.0128], ["Ga", 0.167, 0.6666, 0.0553], ["Ga", 0.3348, 0.0009, 0.0558], ["Ga", 0.1676, 0.1668, 0.0547], ["Ga", 0.3333, 0.4996, 0.0552], ["Ga", 0.5004, 0.8333, 0.0549], ["Ga", 0.5002, 0.3326, 0.0547], ["Ga", 0.6662, 0.6661, 0.0549], ["Ga", 0.833, 0.0002, 0.0552], ["Ga", 0.6671, 0.1669, 0.0548], ["Ga", 0.833, 0.4998, 0.055], ["Ga", 0.0005, 0.833, 0.0553], ["Ga", 0.0004, 0.3341, 0.0546], ["N", 0.0, 0.5, 0.0687], ["N", 0.1667, 0.8333, 0.0687], ["N", 0.0, 0.0, 0.0687], ["N", 0.1667, 0.3333, 0.0687], ["N", 0.3333, 0.6667, 0.0687], ["N", 0.3333, 0.1667, 0.0687], ["N", 0.5, 0.5, 0.0687], ["N", 0.6667, 0.8333, 0.0687], ["N", 0.5, 0.0, 0.0687], ["N", 0.6667, 0.3333, 0.0687], ["N", 0.8333, 0.6667, 0.0687], ["N", 0.8333, 0.1667, 0.0687], ["Ga", 0.0, 0.5, 0.1103], ["Ga", 0.1667, 0.8333, 0.1103], ["Ga", 0.0, 0.0, 0.1103], ["Ga", 0.1667, 0.3333, 0.1103], ["Ga", 0.3333, 0.6667, 0.1103], ["Ga", 0.3333, 0.1667, 0.1103], ["Ga", 0.5, 0.5, 0.1103], ["Ga", 0.6667, 0.8333, 0.1103], ["Ga", 0.5, 0.0, 0.1103], ["Ga", 0.6667, 0.3333, 0.1103], ["Ga", 0.8333, 0.6667, 0.1103], ["Ga", 0.8333, 0.1667, 0.1103], ["N", 0.1667, 0.6667, 0.1239], ["N", 0.3333, 1.0, 0.1239], ["N", 0.1667, 0.1667, 0.1239], ["N", 0.3333, 0.5, 0.1239], ["N", 0.5, 0.8333, 0.1239], ["N", 0.5, 0.3333, 0.1239], ["N", 0.6667, 0.6667, 0.1239], ["N", 0.8333, 1.0, 0.1239], ["N", 0.6667, 0.1667, 0.1239], ["N", 0.8333, 0.5, 0.1239], ["N", 0.0, 0.8333, 0.1239], ["N", 1.0, 0.3333, 0.1239], ["Ga", 0.1667, 0.6667, 0.1654], ["Ga", 0.3333, 1.0, 0.1654], ["Ga", 0.1667, 0.1667, 0.1654], ["Ga", 0.3333, 0.5, 0.1654], ["Ga", 0.5, 0.8333, 0.1654], ["Ga", 0.5, 0.3333, 0.1654], ["Ga", 0.6667, 0.6667, 0.1654], ["Ga", 0.8333, 1.0, 0.1654], ["Ga", 0.6667, 0.1667, 0.1654], ["Ga", 0.8333, 0.5, 0.1654], ["Ga", 0.0, 0.8333, 0.1654], ["Ga", 1.0, 0.3333, 0.1654], ["N", 0.0, 0.5, 0.179], ["N", 0.1667, 0.8333, 0.179], ["N", 0.0, 0.0, 0.179], ["N", 0.1667, 0.3333, 0.179], ["N", 0.3333, 0.6667, 0.179], ["N", 0.3333, 0.1667, 0.179], ["N", 0.5, 0.5, 0.179], ["N", 0.6667, 0.8333, 0.179], ["N", 0.5, 0.0, 0.179], ["N", 0.6667, 0.3333, 0.179], ["N", 0.8333, 0.6667, 0.179], ["N", 0.8333, 0.1667, 0.179], ["Ga", 0.0, 0.5, 0.2206], ["Ga", 0.1667, 0.8333, 0.2206], ["Ga", 0.0, 0.0, 0.2206], ["Ga", 0.1667, 0.3333, 0.2206], ["Ga", 0.3333, 0.6667, 0.2206], ["Ga", 0.3333, 0.1667, 0.2206], ["Ga", 0.5, 0.5, 0.2206], ["Ga", 0.6667, 0.8333, 0.2206], ["Ga", 0.5, 0.0, 0.2206], ["Ga", 0.6667, 0.3333, 0.2206], ["Ga", 0.8333, 0.6667, 0.2206], ["Ga", 0.8333, 0.1667, 0.2206], ["N", 0.1667, 0.6667, 0.2342], ["N", 0.3333, 1.0, 0.2342], ["N", 0.1667, 0.1667, 0.2342], ["N", 0.3333, 0.5, 0.2342], ["N", 0.5, 0.8333, 0.2342], ["N", 0.5, 0.3333, 0.2342], ["N", 0.6667, 0.6667, 0.2342], ["N", 0.8333, 1.0, 0.2342], ["N", 0.6667, 0.1667, 0.2342], ["N", 0.8333, 0.5, 0.2342], ["N", 0.0, 0.8333, 0.2342], ["N", 1.0, 0.3333, 0.2342], ["H", 0.3333, 1.0, 0.2558], ["H", 0.1667, 0.1667, 0.2558], ["H", 0.3333, 0.5, 0.2558], ["H", 0.5, 0.8333, 0.2558], ["H", 0.6667, 0.6667, 0.2558], ["H", 0.6667, 0.1667, 0.2558], ["H", 0.8333, 0.5, 0.2558], ["H", 0.0, 0.8333, 0.2558], ["H", 1.0, 0.3333, 0.2558], ["O", 0.035, 0.1831, 0.8511], ["O", 0.7259, 0.0717, 0.6883], ["Sc", 0.8969, 0.2185, 0.8747], ["O", 0.4858, 0.983, 0.6343], ["Sc", 0.1227, 0.702, 0.78], ["O", 0.9996, 0.5587, 0.9628], ["O", 0.9078, 0.7865, 0.692], ["Sc", 0.9535, 0.1489, 0.6536], ["O", 0.3872, 0.3826, 0.8582], ["O", 0.1385, 0.7261, 0.7371], ["Si", 0.0858, 0.1766, 0.8188], ["O", 0.3373, 0.2666, 0.6932], ["O", 0.6899, 0.8289, 0.9608], ["Sc", 0.2007, 0.2274, 0.8831], ["Si", 0.8274, 0.7464, 0.787], ["Sc", 0.058, 0.373, 0.7796], ["O", 0.0512, 0.3121, 0.7415], ["O", 0.3185, 0.1677, 0.7518], ["O", 0.7816, 0.5504, 0.8452], ["Sc", 0.5946, 0.7938, 0.8349], ["O", 0.0079, 0.0197, 0.6356], ["Sc", 0.8242, 0.5162, 0.9362], ["O", 0.6776, 0.708, 0.8673], ["O", 0.0473, 0.2455, 0.9032], ["O", 0.5276, 0.8464, 0.8694], ["O", 0.2341, 0.5011, 0.6987], ["O", 0.4805, 0.5099, 0.6351], ["Sc", 0.8869, 0.221, 0.7126], ["O", 0.4913, 0.1258, 0.918], ["O", 0.7799, 0.7721, 0.8201], ["O", 0.9689, 0.9742, 0.9615], ["O", 0.8033, 0.152, 0.6319], ["O", 0.4653, 0.458, 0.9621], ["O", 0.3422, 0.1911, 0.6347], ["Sc", 0.5753, 0.9559, 0.7205], ["O", 0.5316, 0.0905, 0.847], ["O", 0.0033, 0.5188, 0.6333], ["O", 0.3792, 0.4351, 0.7505], ["O", 0.741, 0.5816, 0.7808], ["O", 0.4176, 0.8569, 0.6924], ["Sc", 0.104, 0.4774, 0.6644], ["O", 0.2469, 0.9109, 0.8623], ["Sc", 0.2126, 0.3284, 0.7143], ["Sc", 0.0039, 0.1625, 0.9406], ["O", 0.6651, 0.3213, 0.6347], ["O", 0.1597, 0.3193, 0.9605], ["O", 0.3542, 0.1345, 0.96], ["Sc", 0.4115, 0.0728, 0.7766], ["O", 0.1677, 0.5306, 0.9154], ["Sc", 0.1083, 0.8684, 0.8925], ["O", 0.2307, 0.87, 0.9641], ["Sc", 0.1828, 0.039, 0.6548], ["O", 0.0041, 0.4432, 0.8683], ["Sc", 0.9216, 0.4903, 0.833], ["Sc", 0.3897, 0.1252, 0.7119], ["O", 0.1972, 0.34, 0.8083], ["Sc", 0.3168, 0.8343, 0.6571], ["Si", 0.3729, 0.0049, 0.9438], ["Sc", 0.6451, 0.8308, 0.9021], ["O", 0.7766, 0.8363, 0.7687], ["O", 0.4777, 0.3356, 0.792], ["Sc", 0.3975, 0.4215, 0.8188], ["O", 0.9115, 0.4367, 0.7886], ["Sc", 0.5279, 0.5078, 0.8885], ["O", 0.2729, 0.8973, 0.7937], ["Sc", 0.4103, 0.6199, 0.7689], ["O", 0.1844, 0.8805, 0.6343], ["Sc", 0.8266, 0.4781, 0.6559], ["Sc", 0.0713, 0.7822, 0.703], ["Sc", 0.7396, 0.6924, 0.6697], ["Si", 0.0194, 0.4928, 0.901], ["Sc", 0.4893, 0.3178, 0.9373], ["O", 0.6809, 0.4946, 0.6786], ["O", 0.8352, 0.6914, 0.9602], ["O", 0.5101, 0.008, 0.9605], ["Si", 0.6531, 0.1281, 0.8244], ["O", 0.754, 0.0887, 0.7444], ["O", 0.9644, 0.1502, 0.7957], ["O", 0.6615, 0.9844, 0.8146], ["O", 0.0107, 0.6374, 0.9083], ["Si", 0.4381, 0.3302, 0.758], ["O", 0.8021, 0.2447, 0.838], ["Sc", 0.4347, 0.9705, 0.8789], ["O", 0.4732, 0.6289, 0.8104], ["O", 0.617, 0.184, 0.795], ["Si", 0.8091, 0.7067, 0.8495], ["O", 0.1525, 0.0555, 0.9019], ["O", 0.3588, 0.3549, 0.9122], ["O", 0.4625, 0.032, 0.7399], ["O", 0.0338, 0.1937, 0.6924], ["O", 0.8251, 0.6461, 0.6352], ["O", 0.8393, 0.1636, 0.9603], ["O", 0.115, 0.328, 0.6369], ["O", 0.464, 0.7671, 0.7417], ["Si", 0.4951, 0.6584, 0.648], ["O", 0.3537, 0.6688, 0.6377], ["Sc", 0.1355, 0.8845, 0.8255], ["O", 0.1559, 0.0803, 0.8197], ["Sc", 0.3282, 0.4966, 0.9373], ["O", 0.2976, 0.8835, 0.9169], ["O", 0.1491, 0.6769, 0.6803], ["O", 0.5419, 0.6674, 0.6802], ["O", 0.8297, 0.8436, 0.9153], ["O", 0.6382, 0.7867, 0.6336], ["Sc", 0.6966, 0.1709, 0.9335], ["Sc", 0.6424, 0.1333, 0.6572], ["Sc", 0.4958, 0.3399, 0.6636], ["O", 0.9668, 0.8147, 0.8593], ["O", 0.2287, 0.9664, 0.69], ["O", 0.2153, 0.5748, 0.7733], ["O", 0.8692, 0.3678, 0.9149], ["O", 0.7352, 0.0676, 0.9024], ["O", 0.6783, 0.3393, 0.9594], ["O", 0.578, 0.3429, 0.7436], ["Sc", 0.1826, 0.6888, 0.9421], ["O", 0.9922, 0.7992, 0.7884], ["O", 0.3176, 0.6457, 0.9622], ["Si", 0.8292, 0.8308, 0.949], ["O", 0.6499, 0.4653, 0.9128], ["Sc", 0.7044, 0.3918, 0.7775], ["Sc", 0.2806, 0.6879, 0.7159], ["Sc", 0.7862, 0.012, 0.7781], ["O", 0.0777, 0.6682, 0.823], ["O", 0.4934, 0.6397, 0.9117], ["O", 0.5305, 0.1903, 0.682], ["O", 0.9087, 0.3701, 0.682]]}, "definitions": "The barrier for holes is the channel's valence edge less the insulator's, and that for electrons is the insulator's conduction edge less the channel's. By our own rule, the glass's valence edge passes over one filled level for every 20 anions, which in oxides usually puts it 0.2 to 0.7 eV under the highest, and with nitrogen can put it further. Its conduction edge passes over up to as many empty levels that are spread over fewer than ten atoms.", "run_times": ["r²SCAN and HSE06 on the channel's crystal (4 atoms): 11 s on 16 vCPUs (Intel Xeon).", "melt, quench and vibrations of the glass with PET-MAD, 6 runs (104 atoms): 2,207 to 3,698 s each on 4 vCPUs (AMD EPYC).", "r²SCAN relaxation of the glass in the DFT code, 6 runs (104 atoms): 106 to 353 s each on 16 vCPUs (AMD EPYC, Intel Xeon).", "levels of the glass in the DFT code, once with HSE06 and twice with dielectric-dependent PBE0, 6 runs (104 atoms): 241 to 476 s each on 16 vCPUs (AMD EPYC, Intel Xeon).", "melt and quench of the insulator on the channel with PET-MAD, 10 runs (294 atoms): 1,360 to 2,120 s each on 16 vCPUs (AMD EPYC).", "r²SCAN relaxation of the stack in the DFT code, 10 runs (384 atoms): 360 to 620 s each on 16 vCPUs (AMD EPYC)."]}